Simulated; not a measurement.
{"formula": "Na3Sr2NpS6", "space_group": "C2/m", "property": "magnetic ordering temperature, exchange couplings and magnons", "method": {"name": "r²SCAN+rVV10 fit to collinear orders' energies, with a classical Monte Carlo", "program": "The DFT code and UppASD 6.0.2", "known_error": "Our tests had too few crystals with such spins to give its error."}, "notes": ["The couplings are from the energies of collinear orders, with the relaxed crystal held. 10 runs were made, in cells of up to 24 atoms. The k-meshes have 32 to 40 points.", "The Curie–Weiss temperature is much rougher than an ordering temperature, and can have the wrong sign where couplings compete.", "With the same couplings, quantum spins S would have mean-field and Curie–Weiss temperatures (S + 1)/S times as large as these classical ones.", "The remaining notes are on the crystal's structure and ground state.", "A partly filled 5f shell has several states in r²SCAN, and a calculation can end in one that is up to 0.1 eV per atom above the lowest, with another gap and another ranking of the magnetic orders.", "The ground state's moments on neptunium are the spins alone, without the orbital moments that spin–orbit coupling brings. The real moments on neptunium, and their order, may be quite different, or they may vanish.", "r²SCAN puts the filled 5f levels of neptunium too high and the empty ones too low, so the real gap may be much wider than r²SCAN's.", "r²SCAN+rVV10 can choose the wrong magnetic order, or give one to a crystal that really has none."], "structure": {"cell": {"a": 7.156, "b": 12.411, "c": 6.963, "beta": 110.26}, "sites": [["Na", "2a", 0, 0, 0], ["Na", "4g", 0, 0.331, 0], ["Sr", "4h", 0, 0.1677, 0.5], ["Np", "2d", 0, 0.5, 0.5], ["S", "4i", 0.2801, 0, 0.73], ["S", "8j", 0.2311, 0.3492, 0.7395]], "relaxed_in": "r²SCAN+rVV10", "starting_structure": "a calculated one from the Alexandria database"}, "values": {"neel_temperature_K": null}, "ground_state": {"method": "r²SCAN+rVV10", "program": "dft", "energy_above_hull_meV_per_atom": 38, "magnetic_order": "antiferromagnetic"}, "notes_on_the_results": {"notes": ["Because of the f moments of Np, none of the figures below is given as a value.", "They are fitted to E = −Σ J e·e over pairs of unit vectors, so a positive J favours parallel spins. There are 5 couplings, out to 9.1 Å, which take in those of longer bonds. They have as many terms as there are energies, so nothing tests the fit. The spins are Np 2.0 μB, by the orders' net moments. Spin–orbit coupling is left out, and the functional describes the f moments of Np badly, so what follows may be far from the truth.", "The chief couplings in meV, each with the first atom's number of such neighbours and how their spins lie: Np–Np −0.04 (2 at 6.96 Å, opposed), −0.39 (4 at 7.16 Å, opposed), −0.12 (2 at 7.16 Å, parallel), +0.05 (2 at 8.07 Å, opposed), +0.07 (4 at 9.08 Å, parallel).", "All of one atom's couplings add up to: Np +1.57 meV. In such a sum each counts as positive where it favours this order. In the model, parallel spins lie 1.6 meV per spin above this order, with the structure held.", "In the model this order is stable against every small turn, so no spiral, canting or other order lies lower.", "In a classical Monte Carlo (UppASD) it orders at 3.9 K, against 6.1 K in mean field. The Curie–Weiss temperature is −5.9 K for these classical spins.", "Magnons, by UppASD's linear spin-wave theory without anisotropy: their band is 1.8 meV wide, and long waves travel at 1.6 km/s in the fastest direction and 0.44 in the slowest."]}, "run_times": {"this_property": ["r²SCAN+rVV10 single point, 10 runs (24 atoms, spin-polarised): from 90 s (36 k-points) to 3.1 min (32 k-points) on 16 vCPUs (Intel Xeon), summing to 21 min.", "UppASD, classical Heisenberg Monte Carlo temperature scan with the model's ground state and spin waves (2 spins and 14 couplings per cell, supercells of some thousands of spins): 30 s on 16 vCPUs (AMD EPYC).", "Together these used 5.7 vCPU-hours."]}}